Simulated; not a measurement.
{"formula": "Mg14CuZn", "space_group": "P-6m2", "property": "Bader charges", "method": {"name": "r²SCAN, with Bader's analysis of the density", "program": "our DFT code", "known_error": "In our tests on over 100 crystals, our DFT code's and VASP's mean charges of an element differed by 0.01 e in the median, and by about 0.3 e at most, in perchlorates, where our DFT code's match a calculation with all the electrons."}, "notes": ["A Bader charge is not an oxidation state: in a salt it's usually smaller, and in an alloy it also counts how the atoms share the space.", "Our own script averages the atoms' charges, and gives any maximum of the density on a bond between two like atoms of a non-metal or metalloid to those atoms.", "Electrons between the atoms, as in an electride, count as an atom's unless the density has a maximum there."], "caution": "Some of these results are doubtful; see the notes after them.", "structure": {"cell": {"a": 6.224, "c": 9.924}, "sites": [["Mg", "2g", 0, 0, 0.2511], ["Mg", "3j", 0.8344, 0.1656, 0], ["Mg", "3k", 0.8332, 0.1668, 0.5], ["Mg", "6n", 0.495, 0.505, 0.2467], ["Cu", "1c", "1/3", "2/3", 0], ["Zn", "1d", "1/3", "2/3", 0.5]], "relaxed_in": "r²SCAN", "starting_structure": "a calculated one from the Alexandria database"}, "values": {"mean_charges_e": {"Mg": null, "Cu": -3.23, "Zn": -2.71}, "mean_basin_volumes_Å3": {"Mg": 11.6, "Cu": 46.6, "Zn": 43.9}, "electrons_outside_the_atoms_per_formula_unit": null}, "ground_state": {"method": "r²SCAN", "program": "our DFT code", "energy_above_hull_meV_per_atom": 62, "magnetic_order": "none"}, "notes_on_the_results": {"notes": ["The density has maxima away from the nuclei, whose 8.37 electrons per formula unit belong to no atom.", "Some are so faint that a small change of the density could remove them. Mg has +1.02 e with them and about +0.58 without, so its charge is not settled.", "The basins leave out 24% of the cell, where the density is under 0.001 electrons per bohr³ or belongs to no atom."]}, "run_times": {"this_property": ["Our DFT code, r²SCAN single point with Bader charges (16 atoms, 847 k-points): 33 s on 16 vCPUs (AMD EPYC)."]}}